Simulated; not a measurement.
{"film": "IrAl", "face": "IrAl(110)", "precursor": "Ir(acac)(CO)2", "co_reactants": ["Al(CH3)3"], "abbreviations": {"Hacac": "acetylacetone (enol), C5H8O2", "acac": "acetylacetonate, C5H7O2"}, "about": "A calculated cycle of thermal atomic layer deposition (ALD), in growth on one face of the film itself, so it says nothing of nucleation on another material. Its values are calculated, and use a measurement only where they say so. The precursor and the process may never have been tried, and volatility wasn't calculated. * marks an adsorbed species, (g) a gas and (s) a solid. Formulas show which atoms are joined, and no multiple bonds.", "caveat": "In rev-vdW-DF2's tests of this slab with Cl, CO and an adatom, a finer k-mesh than the energies' moved an energy of adsorption by up to 0.04 eV (2.2%), a wider cell (where the site was the same) by 0.02 eV (1.0%), and more held layers by 0.08 eV (4.1%), where the percentages are of those energies' mean size.", "series": ["Thermal ALD on IrAl(110) with Al(CH3)3, in which the metal's precursor changes", "Thermal ALD on IrAl(110) from Ir(acac)(CO)2, in which the co-reactant changes", "Thermal ALD from Ir(acac)(CO)2 and Al(CH3)3, in which the film or its face changes"], "conditions": "Ir(acac)(CO)2 at 10 Pa for 2 s, then Al(CH3)3 at 100 Pa for 10 s, each followed by 5 s in vacuum. Single Al(CH3)3 units are in equilibrium with larger molecules, which are taken to land as such units with no barrier.", "method": {"slab": "The slab was cut from the crystal at rev-vdW-DF2's lattice (a = 3.006 Å), and is 6.5 Å thick, with its lowest 50% of atoms held and Al and Ir outermost. In rev-vdW-DF2 it had the lowest surface energy, by only 1 to 3%, of 8 endings of 5 low-index faces that aren't polar, each in its smallest cell, at chemical potentials midway between those of the film's equilibria with its two neighbouring solids.", "dft": "Plane-wave PAW DFT in our DFT code. Each adsorbed fragment and each step was calculated alone on a slab about 11 to 14 Å wide. Learned potentials proposed poses and paths, and rev-vdW-DF2 gave the structures and the adsorbates' harmonic vibrations. r²SCAN+rVV10, optB88-vdW and RPBE are single points on those. optB88-vdW is close kin to rev-vdW-DF2, so their agreement shows little. RPBE has no dispersion, and can leave a molecule unbound on those structures, which acts as a false barrier to its landing, so its kinetics means little for bulky precursors.", "network": "The steps were listed by rule: the loss of each ligand, the scissions of small fragments, chosen transfers of H and of ligands, and the ways to volatile products. A step outside that list may be faster. A metal complex or silane that any of our cycles doses is taken only in the pose in which it lands, even where a step makes it on the face. Some have a form that is lower by 0.2 to about 2 eV, so such a step can be far too slow. A larger ligand breaks down only by the one or two routes that a rough search with the learned potential PET-MAD found easiest, and takes H in one order. That choice matters: for one Ru precursor, adding other cycles' carbon fragments cut the growth 7 to 600 times, and the precursor's own deposition thousands of times. The co-reactant by itself runs on all this cycle's steps, which depend on the precursor's ligands, so its own deposit, and whether growth counts as self-limited, can differ greatly between cycles on one face.", "rates": "Harmonic transition-state theory, on the adsorbates' own modes less a saddle's lowest, with those under 50 cm⁻¹ raised to that, and ideal gases with their full entropy. There's no tunnelling, and equivalent paths count once. Diffusion and a molecule's landing in its adsorbed state are assumed to have no barrier. An atom joins or leaves a solid, with no barrier, as a bare adatom. On a flat face a lone one usually lies well above the solid, so the last ligand may leave more easily at a real step or island. A metal atom can also do so with one of the face's O, as at a kink, and in a further run with one halogen. Either can give etching, which may or may not be real. Where DFT's layers of a compound film's own elements, or of Al or Zn, gather into islands, atoms also pass straight between those and the solids, which can speed etching as well as growth, though a step's values are a lone adatom's. Other atoms first have to leave theirs.", "simulation": "Our own mean-field rate equations, with 15 sites a nm² and nothing fitted to measurements, ran from the clean face for up to 100 cycles. Residues can go on building up for thousands, so even a growth that isn't marked as still changing may later fall, or stop. By-products never return, one with a metal, Si or B but no C or H leaves no faster than its vapour pressure in that functional allows (where it isn't also a reactant, and the calculated solids and 100 Pa of O2 can make it up; RPBE's is often many powers of ten above the others', and can give false etching), and the face keeps its structure. In a cycle, residues stay on top and block the face, and a solid that their chemical potentials favour is only noted. The precursor was also run by itself, on the steps that all its cycles on this face share, and once more with its metal's carbides, nitrides, oxides and phosphides free to grow and one atomic layer of the film within reach. Any carbon of its own can also become graphite, with no barrier, in a third such run, and in no other. In those three its own O, and its N except on a nitride, are crowded as its other fragments are. No other solid has a surface of its own, so the model can miss the growth of an oxide that ends a real window. The cycles ended sooner only where they repeated exactly, or were very slow to integrate. Any others are marked as still changing if their deposit varied by over 5% plus 0.005 atoms a nm² in the last 30, unless they swing. A swing's mean can depend on the time steps. The metal and each calculated compound of the film's two elements can grow, with no barrier to nucleation or to mixing, though a bare metal atom reaches a compound only through its pure solid, and one atomic layer of the earlier film can react in each cycle, or in the whole of a reactant's run by itself. Many windows rest on that depth. Bare foreign adatoms that are under 1e-20 a site name no solid, unless the face also holds islands of them, or bare carbon chains.", "crowding": "A fragment's binding weakens as in DFT's layers of it, or of one with the same two or more atoms other than H, and steeply beyond the densest, which a small cell can make too sharp for a large ligand. Any other, and NH3, is raised by the layer's spreading pressure times its van der Waals footprint, and if it's volatile by at most its binding. Any attraction in DFT's layers is left out, unless single atoms gather into islands. A gas with a calculated vapour pressure counts as volatile above 1e-4 Pa, a sharp switch that can itself start or stop the growth. Only this cycle's own layers lend their curves, so another cycle on this face may crowd the same fragment differently. A molecule that may lie on top of the layer takes almost no room, so one that evaporates slowly can pile up past a layer. A metal complex's saddle is raised as its reactants are, and any other by the mean of its two sides. There are no hydrogen bonds between unlike species, so NH3 and H2O are hindered too much. In 5678 of our rev-vdW-DF2 calculations of a fragment or a saddle in a layer of another, made after this rule was chosen, the mean rise was 0.52 eV, and 0.80 eV by this rule, whose mean error was 0.50 eV (77% of the rises' mean size). 40% of those layers were of O, CO, Cl or F, and 75% on pure metals. A full layer can jam, since a step's products need their whole size in it, which can give a false lack of growth. Growth can be very sensitive to those sizes: making one residue 7% smaller cut one cycle's a hundredfold, and giving fragments that differ only in H their own sizes, in place of one, moved some onsets by over 200 K, in several functionals alike. The model also assumes that H crowds only H, that bare metal atoms crowd only each other, that a co-reactant's own O, N, halogen, Si, B, Al or Zn species crowd only each other (but for O beside a halide or oxide precursor), and that all the rest crowd each other. In DFT's layers those groups do crowd each other. The assumption stands in for a real layer's defects and for reactions on top of it, so the groups' amounts can add up to more than a real face holds. One further run has a single group. Where a layer was calculated in two cells, and its lone fragment binds more strongly in the wider one than in the narrower, that gain is left out, as is any smaller repulsion."}, "checks_against_measurements": ["This model missed our pass mark against published processes (70% of each outcome right, and temperatures within 50 K, better than guessing their median and 75% in order). So did an earlier version, whose cases guided its changes. It ran at its own doses, on flat faces, and is fitted to no case, but wasn't built blind to any. Growth counted, self-limited or not, at any temperature that the paper tried, unless one foreign solid stayed favoured. The figures are rev-vdW-DF2's. Its new cases are too few for a pass. Of 6 processes that grew the metal, it grew it in 3, but all of those are just old cases with one more dose. In 6 that grew an oxide or a nitride, it grew no metal, but nothing else either. For 7 precursors, its temperatures of decomposition were a mean 219 K from the published ones (42% of the absolute temperature; +162 K with its sign), or 120 K (23%; +40 K) if their carbon can become graphite, against 85 K for guessing their median. Many of the published ones are only upper bounds, and one is disputed. On the old cases, which are no test of the changes, it grew the metal in 19 of the 24 that did (RPBE in 4, and rev-vdW-DF2 in 2 if every adsorbate crowds every other), and wrongly in 3 of the 11 that didn't. It was off by 78 K (16%; +58 K) in 18 lowest reported temperatures of growth, against 47 K for guessing, and by 267 K (50%; +255 K) in 8 of decomposition, or 126 K (24%; +37 K) with graphite, against 86 K. Temperatures outside 50 to 650 °C count as those ends, and without graphite 9 of the 15 precursors didn't decompose below 650 °C. Most of the processes that grew the metal burn the ligands of Ru, Rh or Ir, and none confirms the model's growth from a chloride, or of a silicide or an aluminide.", "Against the tabulated enthalpies of 26 whole reactions of 12 precursors (halides, carbonyls and RuO₄), for each molecule of precursor, the mean absolute error was 1.57 eV (47% of the mean size) in rev-vdW-DF2, 1.59 (47%) in r²SCAN+rVV10, 1.94 (57%) in optB88-vdW and 1.76 (52%) in RPBE. Every one was too far uphill in every method, so the methods' spread doesn't show this error. VASP repeated three of them in all but RPBE, and was a further 0.05 to 0.36 eV uphill (2% to 13% of the error). In rev-vdW-DF2, 93 differences between them of over 0.3 eV (5.1 on average) were 15% off, and 95% had the right sign. So rev-vdW-DF2 missed our pass mark (0.5 eV and 15%). For 3 that burn two precursors' ligands, the mean absolute error was 5.53 eV (8.9% of the mean size) in rev-vdW-DF2, 4.46 (7.1%) in r²SCAN+rVV10, 5.67 (9.1%) in optB88-vdW and 4.88 (7.8%) in RPBE. So rev-vdW-DF2 missed our pass mark (the same).", "Against 15 barriers of small molecules on Ru, Rh, Ir and NiAl, derived from measurements (three are those of functionals that match molecular beams, one of them RPBE), the mean absolute error was 0.41 eV (46% of the mean size) in rev-vdW-DF2, 0.50 (55%) in r²SCAN+rVV10, 0.35 (39%) in optB88-vdW and 0.16 (18%) in RPBE. On average rev-vdW-DF2 put the 7 from the gas 0.56 eV (77%) too low, the 5 splittings on the surface 0.29 eV (31%) too low and the 3 recombinations 0.28 eV (22%) too high. In rev-vdW-DF2, 29 differences between them of over 0.2 eV (0.87 on average) were 58% off, and 86% had the right sign. So rev-vdW-DF2 missed our pass mark (0.2 eV and 25%, with differences under 50% off and 85% right in sign). RPBE met it. Trends between faces are barely tested. No measured case had a halogen, a precursor or a large ligand, or was on Mo or a silicide.", "Against 9 binding energies of H, O and small molecules on Ru, Rh and Ir, derived from measurements, the mean absolute error was 0.33 eV (29% of the mean size) in rev-vdW-DF2, 0.49 (43%) in r²SCAN+rVV10, 0.33 (29%) in optB88-vdW and 0.29 (25%) in RPBE. In rev-vdW-DF2, all of them were too strong. RPBE's error is mostly that of NH₃ and two alkanes, which it binds too weakly or not at all. In rev-vdW-DF2, 7 differences between them of over 0.2 eV (0.61 on average) were 25% off, and 100% had the right sign. So rev-vdW-DF2 missed our pass mark (0.2 eV and 25%, with differences under 50% off and 85% right in sign). Trends between faces are barely tested. No measured case had a halogen, a precursor or a large ligand, or was on Mo or a compound."], "this_network": {"fragments": 69, "steps": {"with a saddle": 97, "with no saddle on their lowest proposed path": 1, "with an estimated top": 1}, "layers": 14}, "how_steps_are_given": "Each functional's list is the reaction energy and the barrier (electronic, in eV), and log10 of the rate constant per second at 200, 300 and 400 °C. All are for the bare face, and count from reactants that lie apart, so crowding changes them. A rate is the constant times each reactant's coverage, and a landing's is for one site at its dose's pressure. The bonds and the prefactor are rev-vdW-DF2's, and the prefactor goes with the electronic barrier at 300 °C. The lists of fastest steps rank only scissions, chosen transfers and desorption, and not additions or most other reverse steps, which may be faster.", "cycle": {"simulation": "rev-vdW-DF2's at 400 °C", "outcome": "the cycles deposit an excess of the co-reactant's metal, with solid C favoured; the co-reactant by itself, from the clean face, goes on depositing its own metal", "route": "A closed route for one unit of film, which doesn't run at any useful rate. It's pieced together from the commonest steps in any of that simulation's cycles, with a preference for taking up a co-reactant and for ordinary by-products.", "net": {"reaction": "Ir(acac)(CO)2(g) + Al(CH3)3(g) → IrAl(s) + CH3C(O)CHCCH2(g) + 2/3 CH3CCH(g) + 3 CO(g) + 11/3 H2(g)", "electronic energy, and free energy at 200, 300 and 400 °C with each gas at 1 bar, in eV": {"rev-vdW-DF2": [5.15, 0.3, -0.52, -1.34], "r²SCAN+rVV10": [5.64, 0.8, -0.03, -0.85], "optB88-vdW": [5.19, 0.34, -0.48, -1.31], "RPBE": [4.91, 0.06, -0.76, -1.59]}, "agreement": "The functionals agree on the sign at 300 °C, where they differ by up to 0.73 eV, or 163% of its mean size.", "by_other_methods": {"about": "Enthalpy at 298 K, partly from measurement. The gases and the solid's free atoms are in each method, in Gaussians, with rev-vdW-DF2's vibrations. The atoms condense by their elements' measured enthalpies of sublimation (CRC Handbook, 2000), and a compound forms from its elements in rev-vdW-DF2. It has no spin–orbit coupling, whose lowering of a heavy atom would put deposition further downhill. No rate or simulation uses it. Against the tabulated enthalpies of 12 reductions of gaseous halides and oxides by H₂, the mean absolute error was 0.46 eV (20% of the mean size) in ωB97M-V, 0.55 (23%) in ωB97M(2) and 0.35 (15%) in CCSD(T). So ωB97M-V missed our pass mark (0.5 eV and 15%). On the 26 reactions by which the slabs' methods were checked, the mean absolute error was 0.72 eV (21% of the mean size) in ωB97M-V, 0.85 (25%) in ωB97M(2) and 0.32 (9.4%) in CCSD(T). On the 3 that burn ligands, the mean absolute error was 1.68 eV (2.7% of the mean size) in ωB97M-V, 1.68 (2.7%) in ωB97M(2) and 0.32 (2.1%) in CCSD(T) (on the 1 that gave a value). No scored case had Rh or Ir.", "enthalpy_at_25_°C_eV": {"CCSD(T)": 3.87, "ωB97M-V": 3.87, "ωB97M(2)": 4.56}}}, "doses": [{"dose": "Ir(acac)(CO)2", "sum": "Ir(acac)(CO)2(g) + Al* → IrAl(s) + CH3C(O)CHCCH2(g) + 2 CO(g) + 1/2 H2(g) + O*", "steps": [{"step": "Ir(acac)(CO)2(g) → Ir(acac)(CO)2*", "rev-vdW-DF2": [-2.72, 0.0, 3.6, 3.6, 3.6], "r²SCAN+rVV10": [-3.15, 0.0, 3.6, 3.6, 3.6], "optB88-vdW": [-2.68, 0.0, 3.6, 3.6, 3.6], "RPBE": [-0.92, 0.0, 3.6, 3.6, 3.6]}, {"step": "Ir(acac)(CO)2* → Ir(acac)(CO)* + CO*", "rev-vdW-DF2": [-0.54, 0.53, 7.5, 8.5, 9.2], "r²SCAN+rVV10": [-0.71, 0.53, 7.5, 8.5, 9.2], "optB88-vdW": [-0.46, 0.49, 7.9, 8.8, 9.5], "RPBE": [-0.02, 0.42, 8.6, 9.4, 10.0], "bonds_at_the_saddle": "Ir–C 3.19 Å", "log10_prefactor": 13.1}, {"step": "Ir(acac)(CO)* → Ir(CO)* + acac*", "rev-vdW-DF2": [0.06, 0.86, 5.6, 7.2, 8.3], "r²SCAN+rVV10": [0.21, 1.08, 3.3, 5.3, 6.7], "optB88-vdW": [-0.01, 0.71, 7.3, 8.6, 9.5], "RPBE": [-0.08, 0.28, 11.8, 12.3, 12.7], "bonds_at_the_saddle": "Ir–O 3.54 Å", "log10_prefactor": 14.8}, {"step": "acac* → CH3C(O)CHC(CH2)O* + H*", "rev-vdW-DF2": [-0.39, 0.64, 7.4, 8.4, 9.1], "r²SCAN+rVV10": [-0.47, 0.56, 8.2, 9.1, 9.7], "optB88-vdW": [-0.38, 0.67, 7.0, 8.1, 8.9], "RPBE": [-0.39, 0.62, 7.5, 8.5, 9.2], "bonds_at_the_saddle": "C–H 1.44 Å", "log10_prefactor": 14.0}, {"step": "CH3C(O)CHC(CH2)O* → CH3C(O)CHCCH2* + O*", "rev-vdW-DF2": [0.03, 1.01, 2.9, 4.7, 5.9], "r²SCAN+rVV10": [0.11, 1.06, 2.4, 4.3, 5.6], "optB88-vdW": [-0.06, 0.97, 3.4, 5.1, 6.3], "RPBE": [-0.17, 1.17, 1.3, 3.3, 4.8], "bonds_at_the_saddle": "C–O 1.79 Å", "log10_prefactor": 13.6}, {"step": "CH3C(O)CHCCH2* → CH3C(O)CHCCH2(g)", "rev-vdW-DF2": [2.76, 2.76, -9.1, -4.1, -0.6], "r²SCAN+rVV10": [3.01, 3.01, -11.7, -6.3, -2.5], "optB88-vdW": [2.74, 2.74, -8.8, -3.9, -0.4], "RPBE": [1.58, 1.58, 3.6, 6.3, 8.3], "log10_prefactor": 20.2}, {"step": "Ir(CO)* → Ir* + CO*", "rev-vdW-DF2": [0.16, 0.66, 5.6, 6.8, 7.7], "r²SCAN+rVV10": [0.14, 0.62, 6.0, 7.2, 8.0], "optB88-vdW": [0.18, 0.73, 4.9, 6.2, 7.2], "RPBE": [0.21, 0.85, 3.6, 5.1, 6.2], "bonds_at_the_saddle": "Ir–C 2.38 Å", "log10_prefactor": 12.6}, {"step": "CO* → CO(g)", "times": "2", "rev-vdW-DF2": [2.19, 2.19, -6.7, -2.8, -0.1], "r²SCAN+rVV10": [2.42, 2.42, -9.0, -4.7, -1.7], "optB88-vdW": [2.11, 2.11, -5.8, -2.0, 0.6], "RPBE": [1.85, 1.85, -3.1, 0.2, 2.5], "log10_prefactor": 16.5}, {"step": "2 H* → H2*, with no saddle by assumption", "times": "1/2", "note": "Many starts of H2* fell apart as they relaxed on the learned potential PET-MAD, so the simulation lets it split and rejoin with no saddle, beside any path that has one. DFT didn't test that.", "reaction_energy_eV": {"rev-vdW-DF2": 1.2, "r²SCAN+rVV10": 1.43, "optB88-vdW": 1.09, "RPBE": 1.04}}, {"step": "H2* → H2(g)", "times": "1/2", "rev-vdW-DF2": [0.04, 0.04, 11.7, 11.6, 11.5], "r²SCAN+rVV10": [0.04, 0.04, 11.7, 11.6, 11.5], "optB88-vdW": [0.06, 0.06, 11.5, 11.5, 11.4], "RPBE": [-0.01, 0.0, 12.2, 12.0, 11.9], "log10_prefactor": 11.9}, {"step": "Ir* → Ir(s)", "reaction_energy_eV": {"rev-vdW-DF2": -1.71, "r²SCAN+rVV10": -1.82, "optB88-vdW": -1.55, "RPBE": -1.53}}, {"step": "Ir(s) + Al* → IrAl(s)", "reaction_energy_eV": {"rev-vdW-DF2": -0.97, "r²SCAN+rVV10": -1.13, "optB88-vdW": -0.99, "RPBE": -1.17}}]}, {"dose": "Al(CH3)3", "sum": "Al(CH3)3(g) + O* → Al* + 2/3 CH3CCH(g) + CO(g) + 19/6 H2(g)", "steps": [{"step": "Al(CH3)3(g) → Al(CH3)3*", "rev-vdW-DF2": [-1.81, 0.0, 5.0, 4.9, 4.9], "r²SCAN+rVV10": [-2.07, 0.0, 5.0, 4.9, 4.9], "optB88-vdW": [-1.77, 0.0, 5.0, 4.9, 4.9], "RPBE": [-0.77, 0.0, 5.0, 4.9, 4.9]}, {"step": "Al(CH3)3* → Al(CH3)2* + CH3*", "note": "Its lowest proposed path had no saddle. Any further barrier is the height of a pose on that path over the lowest one.", "rev-vdW-DF2": [-0.26, 0.0, 13.0, 13.1, 13.1], "r²SCAN+rVV10": [-0.34, 0.0, 13.0, 13.1, 13.1], "optB88-vdW": [-0.17, 0.0, 13.0, 13.1, 13.1], "RPBE": [-0.28, 0.0, 13.0, 13.1, 13.1], "log10_prefactor": 13.1}, {"step": "Al(CH3)2* → Al(CH3)* + CH3*", "rev-vdW-DF2": [-0.39, 0.22, 11.0, 11.3, 11.6], "r²SCAN+rVV10": [-0.37, 0.15, 11.7, 11.9, 12.1], "optB88-vdW": [-0.41, 0.28, 10.4, 10.8, 11.1], "RPBE": [-0.46, 0.29, 10.2, 10.7, 11.0], "bonds_at_the_saddle": "Al–C 3.54 Å", "log10_prefactor": 13.2}, {"step": "Al(CH3)* → Al* + CH3*", "rev-vdW-DF2": [0.83, 1.61, -4.8, -1.8, 0.3], "r²SCAN+rVV10": [0.93, 1.88, -7.7, -4.2, -1.7], "optB88-vdW": [0.87, 1.64, -5.1, -2.0, 0.1], "RPBE": [1.12, 1.93, -8.1, -4.6, -2.1], "bonds_at_the_saddle": "Al–C 2.67 Å", "log10_prefactor": 12.4}, {"step": "CH3* → CH2* + H*", "times": "3", "rev-vdW-DF2": [-0.05, 0.48, 8.1, 8.8, 9.3], "r²SCAN+rVV10": [-0.17, 0.39, 9.1, 9.6, 10.0], "optB88-vdW": [0.07, 0.62, 6.6, 7.6, 8.2], "RPBE": [0.08, 0.59, 7.0, 7.8, 8.5], "bonds_at_the_saddle": "C–H 1.55 Å", "log10_prefactor": 13.0}, {"step": "CH2* → CH* + H*", "times": "3", "rev-vdW-DF2": [-0.15, 0.59, 7.9, 8.8, 9.5], "r²SCAN+rVV10": [-0.21, 0.63, 7.5, 8.5, 9.2], "optB88-vdW": [-0.09, 0.59, 7.9, 8.8, 9.5], "RPBE": [-0.16, 0.7, 6.7, 7.9, 8.7], "bonds_at_the_saddle": "C–H 1.48 Å", "log10_prefactor": 14.0}, {"step": "2 CH* → C2H2*", "times": "2/3", "rev-vdW-DF2": [-1.17, 0.81, 3.3, 4.8, 5.9], "r²SCAN+rVV10": [-1.2, 0.86, 2.7, 4.4, 5.5], "optB88-vdW": [-1.25, 0.73, 4.1, 5.5, 6.5], "RPBE": [-1.05, 0.98, 1.5, 3.4, 4.7], "bonds_at_the_saddle": "C–C 2.18 Å", "log10_prefactor": 12.0}, {"step": "C2H2* → CHC* + H*", "times": "2/3", "rev-vdW-DF2": [0.52, 1.67, -2.4, 0.5, 2.6], "r²SCAN+rVV10": [0.47, 1.72, -2.9, 0.1, 2.2], "optB88-vdW": [0.55, 1.74, -3.1, -0.1, 2.0], "RPBE": [0.57, 1.69, -2.6, 0.3, 2.4], "bonds_at_the_saddle": "C–H 1.43 Å", "log10_prefactor": 15.2}, {"step": "CHC* → C2* + H*", "times": "2/3", "rev-vdW-DF2": [0.0, 1.06, 3.1, 4.9, 6.2], "r²SCAN+rVV10": [-0.06, 1.07, 3.0, 4.8, 6.1], "optB88-vdW": [0.0, 1.09, 2.7, 4.6, 5.9], "RPBE": [0.08, 1.14, 2.3, 4.2, 5.6], "bonds_at_the_saddle": "C–H 1.48 Å", "log10_prefactor": 14.2}, {"step": "C2* + CH* → CHCC*", "times": "2/3", "rev-vdW-DF2": [0.23, 1.09, 1.1, 3.1, 4.5], "r²SCAN+rVV10": [0.42, 1.19, 0.0, 2.2, 3.7], "optB88-vdW": [0.18, 1.12, 0.7, 2.8, 4.3], "RPBE": [0.27, 1.1, 0.9, 3.0, 4.4], "bonds_at_the_saddle": "C–C 1.99 Å", "log10_prefactor": 12.7}, {"step": "CH* + O* → HCO*", "rev-vdW-DF2": [-0.03, 1.04, 1.4, 3.3, 4.7], "r²SCAN+rVV10": [0.04, 1.15, 0.2, 2.4, 3.9], "optB88-vdW": [-0.04, 1.08, 0.9, 2.9, 4.4], "RPBE": [-0.22, 1.06, 1.1, 3.1, 4.5], "bonds_at_the_saddle": "C–O 1.81 Å", "log10_prefactor": 12.5}, {"step": "HCO* → CO* + H*", "rev-vdW-DF2": [-1.11, 0.82, 5.7, 7.1, 8.0], "r²SCAN+rVV10": [-1.27, 0.89, 4.9, 6.4, 7.5], "optB88-vdW": [-1.03, 0.87, 5.2, 6.6, 7.7], "RPBE": [-1.27, 0.71, 6.9, 8.0, 8.9], "bonds_at_the_saddle": "C–H 1.20 Å", "log10_prefactor": 14.2}, {"step": "CHCC* + H* → CH2CC*", "times": "2/3", "rev-vdW-DF2": [-0.58, 0.64, 5.7, 6.9, 7.7], "r²SCAN+rVV10": [-0.66, 0.62, 5.9, 7.0, 7.8], "optB88-vdW": [-0.58, 0.66, 5.4, 6.7, 7.5], "RPBE": [-0.7, 0.65, 5.6, 6.8, 7.6], "bonds_at_the_saddle": "C–H 1.60 Å", "log10_prefactor": 12.5}, {"step": "CH2CC* + H* → CH3CC*", "times": "2/3", "rev-vdW-DF2": [-0.1, 0.9, 3.6, 5.2, 6.3], "r²SCAN+rVV10": [-0.01, 1.06, 2.0, 3.9, 5.2], "optB88-vdW": [-0.19, 0.88, 3.9, 5.4, 6.5], "RPBE": [-0.24, 0.85, 4.2, 5.7, 6.8], "bonds_at_the_saddle": "C–H 1.64 Å", "log10_prefactor": 13.2}, {"step": "CH3CC* + H* → CH3CCH*", "times": "2/3", "rev-vdW-DF2": [-0.51, 1.02, 2.8, 4.7, 6.0], "r²SCAN+rVV10": [-0.47, 1.14, 1.6, 3.7, 5.1], "optB88-vdW": [-0.54, 1.05, 2.6, 4.5, 5.8], "RPBE": [-0.53, 0.99, 3.1, 4.9, 6.2], "bonds_at_the_saddle": "C–H 1.43 Å", "log10_prefactor": 13.7}, {"step": "CH3CCH* → CH3CCH(g)", "times": "2/3", "rev-vdW-DF2": [2.69, 2.69, -10.2, -5.4, -2.0], "r²SCAN+rVV10": [3.02, 3.02, -13.8, -8.3, -4.5], "optB88-vdW": [2.55, 2.55, -8.7, -4.2, -1.0], "RPBE": [1.82, 1.82, -0.9, 2.3, 4.5], "log10_prefactor": 18.3}, {"step": "CO* → CO(g)", "values": "as above"}, {"step": "2 H* → H2*, with no saddle by assumption", "times": "19/6", "values": "as above"}, {"step": "H2* → H2(g)", "times": "19/6", "values": "as above"}]}]}, "competing_reactions": {"fastest_steps_of_each_reactant_and_ligand": {"Ir(acac)(CO)2*": [{"step": "Ir(acac)(CO)2* → Ir(acac)(CO)* + CO*", "values": "as above"}, {"step": "Ir(acac)(CO)2* → Ir(CH3C(O)CHC(CH2)O)(CO)2* + H*", "rev-vdW-DF2": [-0.55, 0.75, 5.4, 6.5, 7.2], "r²SCAN+rVV10": [-0.6, 0.77, 5.2, 6.3, 7.1], "optB88-vdW": [-0.47, 0.84, 4.5, 5.7, 6.6], "RPBE": [0.13, 1.39, -1.4, 0.8, 2.4], "bonds_at_the_saddle": "C–H 1.51 Å", "log10_prefactor": 13.1}, {"step": "Ir(acac)(CO)2* → Ir(CO)2* + acac*", "note": "Its top is the highest of several saddles.", "rev-vdW-DF2": [-0.51, 0.95, 1.7, 3.4, 4.6], "r²SCAN+rVV10": [-0.5, 1.06, 0.6, 2.5, 3.8], "optB88-vdW": [-0.51, 0.9, 2.3, 3.9, 5.0], "RPBE": [-0.12, 1.48, -4.0, -1.3, 0.6], "bonds_at_the_saddle": "Ir–O 2.10 Å", "log10_prefactor": 11.8}, {"step": "Ir(acac)(CO)2* → Ir(acac)(CO)2(g)", "rev-vdW-DF2": [2.72, 2.72, -9.5, -4.6, -1.1], "r²SCAN+rVV10": [3.15, 3.15, -14.1, -8.4, -4.4], "optB88-vdW": [2.68, 2.68, -9.1, -4.2, -0.8], "RPBE": [0.92, 0.92, 9.6, 11.2, 12.3], "log10_prefactor": 19.3}], "Al(CH3)3*": [{"step": "Al(CH3)3* → Al(CH3)2* + CH3*", "values": "as above"}, {"step": "Al(CH3)3* → Al(CH3)3(g)", "rev-vdW-DF2": [1.81, 1.81, -1.0, 2.1, 4.3], "r²SCAN+rVV10": [2.07, 2.07, -3.7, -0.1, 2.4], "optB88-vdW": [1.77, 1.77, -0.5, 2.5, 4.7], "RPBE": [0.77, 0.77, 10.0, 11.3, 12.1], "log10_prefactor": 18.1}], "acac*": [{"step": "acac* → CH3CCHC(CH3)O* + O*", "rev-vdW-DF2": [-0.26, 0.33, 9.6, 10.2, 10.6], "r²SCAN+rVV10": [-0.3, 0.38, 9.1, 9.8, 10.2], "optB88-vdW": [-0.31, 0.25, 10.5, 10.9, 11.2], "RPBE": [-0.28, 0.42, 8.7, 9.4, 9.9], "bonds_at_the_saddle": "C–O 1.87 Å", "log10_prefactor": 13.1}, {"step": "acac* → CH3C(O)CHC(CH2)O* + H*", "values": "as above"}], "CO*": [{"step": "CO* → CO(g)", "values": "as above"}, {"step": "CO* → C* + O*", "rev-vdW-DF2": [1.5, 2.81, -17.1, -12.0, -8.4], "r²SCAN+rVV10": [1.54, 3.0, -19.1, -13.7, -9.8], "optB88-vdW": [1.4, 2.82, -17.2, -12.1, -8.5], "RPBE": [2.09, 3.19, -21.1, -15.4, -11.3], "bonds_at_the_saddle": "C–O 1.79 Å", "log10_prefactor": 12.7}], "CH3*": [{"step": "CH3* → CH2* + H*", "values": "as above"}, {"step": "CH3* → CH3(g)", "rev-vdW-DF2": [2.04, 2.04, -4.9, -1.3, 1.1], "r²SCAN+rVV10": [1.93, 1.93, -3.6, -0.3, 2.0], "optB88-vdW": [1.99, 1.99, -4.3, -0.9, 1.5], "RPBE": [1.58, 1.58, 0.1, 2.8, 4.6], "log10_prefactor": 16.6}]}, "the_precursor_alone": {"about": "One dose and purge of the precursor on the clean face at 400 °C, in rev-vdW-DF2's simulation.", "gases_given_off_less_taken_up_per_nm2": {"H2(g)": 4.7, "CO(g)": 3.9, "Ir(acac)(CO)2(g)": -2.0, "CH3C(O)CHCCH2(g)": 0.079}, "left_on_each_nm2": {"O*": 3.8, "CHCCHCC*": 1.9, "Ir*": 0.063}, "one_of_its_routes": "Ir(acac)(CO)2(g) → Ir(s) + CHCCHCC* + 2 CO(g) + 5/2 H2(g) + 2 O*", "steps": [{"step": "Ir(acac)(CO)2(g) → Ir(acac)(CO)2*", "values": "as above"}, {"step": "Ir(acac)(CO)2* → Ir(acac)(CO)* + CO*", "values": "as above"}, {"step": "Ir(acac)(CO)* → Ir(CO)* + acac*", "values": "as above"}, {"step": "acac* → CH3CCHC(CH3)O* + O*", "values": "as above"}, {"step": "CH3CCHC(CH3)O* → CH3CCHCCH3* + O*", "rev-vdW-DF2": [-0.52, 0.48, 7.9, 8.7, 9.3], "r²SCAN+rVV10": [-0.55, 0.54, 7.2, 8.2, 8.9], "optB88-vdW": [-0.64, 0.41, 8.5, 9.3, 9.8], "RPBE": [-0.5, 0.62, 6.3, 7.4, 8.2], "bonds_at_the_saddle": "C–O 1.75 Å", "log10_prefactor": 12.9}, {"step": "CH3CCHCCH3* → CH3CCHCCH2* + H*", "rev-vdW-DF2": [0.3, 1.13, 2.0, 3.8, 5.1], "r²SCAN+rVV10": [0.23, 1.17, 1.6, 3.5, 4.8], "optB88-vdW": [0.42, 1.22, 1.0, 3.0, 4.4], "RPBE": [0.49, 1.3, 0.2, 2.3, 3.8], "bonds_at_the_saddle": "C–H 1.54 Å", "log10_prefactor": 13.7}, {"step": "CH3CCHCCH2* → CH3CCHCCH* + H*", "rev-vdW-DF2": [-0.34, 0.48, 9.0, 9.7, 10.2], "r²SCAN+rVV10": [-0.51, 0.48, 8.9, 9.6, 10.1], "optB88-vdW": [-0.25, 0.51, 8.6, 9.4, 9.9], "RPBE": [-0.24, 0.56, 8.1, 9.0, 9.6], "bonds_at_the_saddle": "C–H 1.55 Å", "log10_prefactor": 13.9}, {"step": "CH3CCHCCH* → CH2CCHCCH* + H*", "rev-vdW-DF2": [0.08, 0.88, 3.6, 5.0, 6.1], "r²SCAN+rVV10": [0.08, 0.93, 3.1, 4.6, 5.7], "optB88-vdW": [0.1, 0.94, 3.0, 4.5, 5.6], "RPBE": [0.25, 1.06, 1.7, 3.4, 4.7], "bonds_at_the_saddle": "C–H 1.52 Å", "log10_prefactor": 12.8}, {"step": "CH2CCHCCH* → CHCCHCCH* + H*", "rev-vdW-DF2": [-0.09, 0.53, 8.7, 9.4, 10.0], "r²SCAN+rVV10": [-0.15, 0.47, 9.3, 10.0, 10.5], "optB88-vdW": [0.01, 0.67, 7.2, 8.3, 9.0], "RPBE": [-0.05, 0.56, 8.4, 9.2, 9.8], "bonds_at_the_saddle": "C–H 1.48 Å", "log10_prefactor": 14.1}, {"step": "CHCCHCCH* → CHCCHCC* + H*", "rev-vdW-DF2": [0.14, 1.25, 1.5, 3.6, 5.2], "r²SCAN+rVV10": [0.01, 1.31, 1.0, 3.2, 4.8], "optB88-vdW": [0.19, 1.23, 1.8, 3.9, 5.3], "RPBE": [0.15, 1.25, 1.5, 3.6, 5.2], "bonds_at_the_saddle": "C–H 1.38 Å", "log10_prefactor": 14.7}, {"step": "Ir(CO)* → Ir* + CO*", "values": "as above"}, {"step": "CO* → CO(g)", "times": "2", "values": "as above"}, {"step": "2 H* → H2*, with no saddle by assumption", "times": "5/2", "values": "as above"}, {"step": "H2* → H2(g)", "times": "5/2", "values": "as above"}, {"step": "Ir* → Ir(s)", "values": "as above"}]}, "by_thermodynamics": {"about": "Each reactant's most favourable overall reaction by itself or with the film, whatever its rate, among the calculated solids and this network's gases, by rev-vdW-DF2's free energy at 300 °C.", "Ir(acac)(CO)2": {"reaction": "8/3 IrAl(s) + Ir(acac)(CO)2(g) → 4/3 Al2O3(s) + 11/3 Ir(s) + 21/4 C(s) + 7/4 CH4(g)", "electronic energy, and free energy at 200, 300 and 400 °C with each gas at 1 bar, in eV": {"rev-vdW-DF2": [-11.32, -10.96, -10.86, -10.76], "r²SCAN+rVV10": [-12.01, -11.65, -11.56, -11.46], "optB88-vdW": [-11.88, -11.52, -11.43, -11.33], "RPBE": [-7.73, -7.38, -7.28, -7.18]}, "agreement": "The functionals agree on the sign at 300 °C, where they differ by up to 4.28 eV, or 42% of its mean size."}, "Al(CH3)3": {"reaction": "1/2 IrAl(s) + Al(CH3)3(g) → 1/2 IrAl3(s) + 3/4 C(s) + 9/4 CH4(g)", "electronic energy, and free energy at 200, 300 and 400 °C with each gas at 1 bar, in eV": {"rev-vdW-DF2": [-1.64, -1.99, -2.07, -2.14], "r²SCAN+rVV10": [-1.73, -2.08, -2.16, -2.23], "optB88-vdW": [-1.52, -1.87, -1.94, -2.01], "RPBE": [-1.53, -1.87, -1.95, -2.02]}, "agreement": "The functionals agree on the sign at 300 °C, where they differ by up to 0.22 eV, or 11% of its mean size."}}, "decomposition_in_the_gas": {"method": "Single points in Gaussian bases in our DFT code, on PBE0-D3(BJ) structures, for the single steps that a search with the learned potential OrbMol-v2 found likeliest. Saddles have transition-state theory's rates, and bonds that break without one a ceiling, from rejoining at every collision. The rates are for 10 Pa of the vapour in 100 Pa of N2, and are forward ones alone, so less is lost where the products rejoin. Surfaces, chains and routes of several steps aren't counted, and can be far faster. Against 5 measured rates of silanes' and aluminium alkyls' eliminations at high pressure, the rates were off by a mean factor of 18.1 in ωB97M-V, 19.8 in PBE0-D3(BJ) and 86.0 in r²SCAN-D4. As free-energy barriers, in ωB97M-V, 8 differences between them of over 0.2 eV (0.68 on average) were 29% off, and 100% had the right sign. So ωB97M-V missed our pass mark (tenfold, with differences under 50% off and 85% right in sign). No transition metal's rate was checked, nor the slowing at low pressure. These rates aren't in the simulation.", "Ir(acac)(CO)2": {"fastest_at_400_°C": "Ir(acac)(CO)2 → Ir(acac)(CO) + CO", "log10 of a ceiling on the calculated channels' forward rate per second at 200, 300 and 400 °C": {"ωB97M-V": [-11.7, -6.4, -2.7], "PBE0-D3(BJ)": [-14.8, -9.0, -5.0], "r²SCAN-D4": [-15.8, -9.8, -5.7], "ωB97M(2)": [-13.8, -8.1, -4.2], "CCSD(T)": [-12.9, -7.4, -3.6]}}, "Al(CH3)3": {"fastest_at_400_°C": "Al(CH3)3 → Al(CH3)2 + CH3", "log10 of a ceiling on the calculated channels' forward rate per second at 200, 300 and 400 °C": {"ωB97M-V": [-21.6, -14.8, -9.9], "PBE0-D3(BJ)": [-18.9, -12.6, -8.1], "r²SCAN-D4": [-17.6, -11.4, -7.1], "ωB97M(2)": [-21.1, -14.3, -9.6], "CCSD(T)": [-20.3, -13.7, -9.0]}}}}, "simulated_growth": {"about": "Simulated every 25 °C. Growth is the metal's atoms a nm² in the last cycle, and counts from 0.15. It's unlimited, as in chemical vapour deposition, if it's over 30 or if a dose of the precursor by itself still deposits over a quarter as much after 200 to 1,900 s of it, on the shared steps, which lack any traps or routes that this cycle's add. That deposit may then still be changing, by tenfold or more. What one reactant deposits otherwise is named at about that share, and etching is a net loss of the metal. Such rates assume an endless supply of gas. Self-limited growth needn't be saturated, since the cycle may clear the residues that stop a reactant by itself. A window is where growth is self-limited, the metal's share of the deposit is within 9 at.% of the film's, the precursor doesn't go on depositing with its residues, and no foreign solid is named. One is named only if it's favoured at the end of every dose (in unlimited growth, of the precursor's), among the elements and the incomplete set of compounds, nearly all binary, that were calculated. The face also has to hold over one atom a nm² of each of its foreign elements, even if only in whole ligands, so a solid may be favoured within a window too. Of several, the one that gains most for each of its atoms is named, though another may be more stable. All four functionals put every checked deposition from a halide, a carbonyl or RuO4 too far uphill, by about half of its enthalpy's mean size, so a lack of growth, or etching, may be false even where they agree.", "doubt": "Any metal from the precursor by itself grows at this compound face's rates, though it would soon cover the face, so such growth may be false. The precursor's carbon has no sink in the model's main runs, so any that stays shuts the face, and limits the growth by assumption. A lack of deposition by the precursor alone, or a window's upper end, is therefore no sign that it's stable. In the other limit, if its carbon can also become graphite with no barrier, which may be too easy, the precursor alone still stops up to 650 °C in rev-vdW-DF2. Other residues, or fragments that don't reach bare C, can still shut the face, so that is no sign of stability either.", "rev-vdW-DF2": {"outcomes": {"50 °C": "no growth of IrAl, with solid Al2O3 favoured", "75 to 250 °C": "no growth of IrAl, with solid C favoured", "275 to 300 °C": "no growth of IrAl, with solid C favoured; the co-reactant by itself, from the clean face, goes on depositing its own metal", "325 to 650 °C": "the cycles deposit an excess of the co-reactant's metal, with solid C favoured; the co-reactant by itself, from the clean face, goes on depositing its own metal"}, "°C": [100, 150, 200, 250, 300, 350, 400], "Ir in a cycle": [0.0093, 0, 0, 0, 0, 0, 0], "Al in a cycle": [0, 0, 0, 0.09, 0.51, 5.2, 34], "Ir from the precursor alone, with no sink for its carbon": [0.0086, 0, 0, 0, 0, 0, 0], "Ir from the precursor alone, if its residues can form solids, and its carbon graphite, with no barrier": [0.0086, 0, 0, 0, 0, 0, 0], "atoms from Al(CH3)3 alone, in one dose after a long exposure of the clean face": [0, 0, 0, 0.075, 1.2, 6.5, 36], "still_changing_in_the_last_cycle": "250 to 275 and 425 °C", "C left in broken ligands by its first dose": [6.8, 6.9, 10, 9.8, 9.3, 9.3, 9.4], "at_300_°C_where_the_cycles_give_no_growth": {"left_on_each_nm2": {"Al*": 16, "Al(CH3)*": 6.5, "CHCCHCC*": 3.6}, "most_limiting_step": "CH2CCHCCH* → CH2CCHCCH(g), in the dose and purge of Al(CH3)3. Its barrier on the bare face is 3.64 eV. Made ten times faster both ways, it raises the growth a few cycles later from 9.2e-05 to 0.00035, the most of 11 tried that pile up no residue. Over the last 20 of 200 more cycles the mean growth is 0.00037 with that haste, and 9.2e-05 without."}}, "r²SCAN+rVV10": {"outcomes": {"50 to 150 °C": "no growth of IrAl, with solid Al2O3 favoured", "175 to 350 °C": "no growth of IrAl, with solid C favoured", "375 °C": "no growth of IrAl, with solid C favoured; the co-reactant by itself, from the clean face, goes on depositing its own metal", "400 to 650 °C": "the cycles deposit an excess of the co-reactant's metal, with solid C favoured; the co-reactant by itself, from the clean face, goes on depositing its own metal"}, "°C": [100, 150, 200, 250, 300, 350, 400], "Ir in a cycle": [0, 0, 0, 0, 0.0064, 0, 0], "Al in a cycle": [0, 0, 0, 0, 0.01, 0.026, 1.4], "Ir from the precursor alone, with no sink for its carbon": [0, 0, 0, 0, 0, 0, 0], "Ir from the precursor alone, if its residues can form solids, and its carbon graphite, with no barrier": [0, 0, 0, 0, 0, 0, 0], "atoms from Al(CH3)3 alone, in one dose after a long exposure of the clean face": [0, 0, 0, 0, 0, 0.14, 1.4], "still_changing_in_the_last_cycle": "350 °C", "C left in broken ligands by its first dose": [8.2, 8.1, 9.2, 11, 11, 11, 10], "at_375_°C_where_the_cycles_give_no_growth": {"left_on_each_nm2": {"Al*": 16, "Al(CH3)*": 6.8, "CHCCHCC*": 3.6}, "most_limiting_step": "CH2CCHCCH* → CH2CCHCCH(g), in the dose and purge of Al(CH3)3. Its barrier on the bare face is 4.08 eV. Made ten times faster both ways, it raises the growth a few cycles later from 0.00013 to 0.0004, the most of 38 tried that pile up no residue. Over the last 20 of 200 more cycles the mean growth is 0.00042 with that haste, and 0.00013 without."}}, "optB88-vdW": {"outcomes": {"50 to 350 °C": "no growth of IrAl, with solid C favoured", "375 to 400 °C": "no growth of IrAl, with solid C favoured; the co-reactant by itself, from the clean face, goes on depositing its own metal", "425 to 650 °C": "the cycles deposit an excess of the co-reactant's metal, with solid C favoured; the co-reactant by itself, from the clean face, goes on depositing its own metal"}, "°C": [100, 150, 200, 250, 300, 350, 400], "Ir in a cycle": [0.0096, 0, 0, 0, 0, 0, 0], "Al in a cycle": [0, 0, 0, 0, 0, 0.1, 0.66], "Ir from the precursor alone, with no sink for its carbon": [0.0085, 0, 0, 0, 0, 0, 0], "Ir from the precursor alone, if its residues can form solids, and its carbon graphite, with no barrier": [0.0085, 0, 0, 0, 0, 0, 0], "atoms from Al(CH3)3 alone, in one dose after a long exposure of the clean face": [0, 0, 0, 0.04, 0.013, 0.1, 0.64], "still_changing_in_the_last_cycle": "250 to 275 and 325 °C", "C left in broken ligands by its first dose": [6.2, 6.8, 10, 9.9, 9.7, 9.7, 9.6], "at_400_°C_where_the_cycles_give_no_growth": {"left_on_each_nm2": {"Al*": 16, "Al(CH3)*": 6.4, "CHCCHCC*": 3.5}, "most_limiting_step": "The face is still slowly filling with C, of which the doses remove less than they bring."}}, "RPBE": {"outcomes": {"50 to 350 °C": "no growth of IrAl, with solid C favoured", "375 to 400 °C": "no growth of IrAl, with solid C favoured; the co-reactant by itself, from the clean face, goes on depositing its own metal", "425 to 650 °C": "the cycles deposit an excess of the co-reactant's metal, with solid C favoured; the co-reactant by itself, from the clean face, goes on depositing its own metal"}, "°C": [100, 150, 200, 250, 300, 350, 400], "Ir in a cycle": [0, 0, 0, 0, 0, 0, 0], "Al in a cycle": [0, 0, 0, 0, 0, 0.012, 0.59], "Ir from the precursor alone, with no sink for its carbon": [0.011, 0.0068, 0, 0, 0, 0, 0], "Ir from the precursor alone, if its residues can form solids, and its carbon graphite, with no barrier": [0.011, 0.0068, 0, 0, 0, 0, 0], "atoms from Al(CH3)3 alone, in one dose after a long exposure of the clean face": [0, 0, 0, 0, 0, 0.049, 0.53], "still_changing_in_the_last_cycle": "350 to 375 °C", "earlier_cycles_that_did_grow_where_the_last_doesn't,_if_ten_or_more": {"375 °C": 12}, "C left in broken ligands by its first dose": [5.9, 4.7, 5.3, 8.8, 9.1, 8.8, 7.6], "at_400_°C_where_the_cycles_give_no_growth": {"left_on_each_nm2": {"Al*": 16, "Al(CH3)*": 5.8, "CHCCHCC*": 3.5, "C2*": 0.12}, "most_limiting_step": "CH2CCHCCH* → CH2CCHCCH(g), in the dose and purge of Al(CH3)3. Its barrier on the bare face is 2.23 eV. Made ten times faster both ways, it raises the growth a few cycles later from 2.8e-06 to 0.00025, the most of 2 tried that pile up no residue. Over the last 20 of 200 more cycles the mean growth is 0.00028 with that haste, and 2.8e-06 without."}}, "rev-vdW-DF2, if every adsorbate crowds every other": {"50 to 400 °C": "no growth of IrAl, with solid C favoured", "425 to 475 °C": "no growth of IrAl, with solid C favoured; the co-reactant by itself, from the clean face, goes on depositing its own metal", "500 to 550 °C": "the cycles deposit an excess of the co-reactant's metal, with solid C favoured; the co-reactant by itself, from the clean face, goes on depositing its own metal", "575 to 650 °C": "no growth of IrAl, with solid C favoured"}}, "one_simulated_cycle": {"about": "Cycle 15 of rev-vdW-DF2's simulation at 400 °C, on each nm². Only the largest amounts are given.", "doses": [{"dose": "Ir(acac)(CO)2", "gases_given_off_less_taken_up": {"H2(g)": 0.049, "C2H2(g)": 0.017}, "left_after_its_purge": {"Al*": 16, "Al(CH3)*": 6.0, "CHCCHCC*": 3.6}, "change_in_solids": {"Al(s)": 0.046}}, {"dose": "Al(CH3)3", "gases_given_off_less_taken_up": {"H2(g)": 100, "C2H2(g)": 50, "Al(CH3)3(g)": -34, "CH3CCH(g)": 0.58, "CH4(g)": 0.042, "CH3(g)": 0.012, "CH2CCHCCH(g)": 0.0079}, "left_after_its_purge": {"Al*": 16, "Al(CH3)*": 6.0, "CHCCHCC*": 3.6}, "change_in_solids": {"Al(s)": 34}}]}, "simulated_window_up_to_400_°C": {"rev-vdW-DF2": "none", "r²SCAN+rVV10": "none", "optB88-vdW": "none", "RPBE": "none", "agreement": "No functional has one.", "rev-vdW-DF2, if every adsorbate crowds every other": "none"}}